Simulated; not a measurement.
{"formula": "ScRh2Ge2", "space_group": "I4/mmm", "property": "electric field gradients and quadrupole couplings", "method": {"name": "r²SCAN", "program": "dft", "known_error": "In our tests on 74 crystals, 83 quadrupole couplings of various elements lay typically 10% from the measured ones, and within 25% four times in five, though small ones can be far off."}, "notes": ["The gradients are for atoms at rest. Vzz is the tensor's principal value of largest size. A coupling is the size of eQVzz/h, for the isotope's tabulated quadrupole moment Q (Stone, IAEA, INDC(NDS)-0833, 2021)."], "caution": "Some of these results are doubtful; see the notes after them.", "values": {"sites": {"Sc": {"Vzz_1e21_V_per_m2": -1.16, "asymmetry": 0.0, "Vzz_axis": "along c", "isotope": "45Sc", "quadrupole_coupling_size_MHz": 6.14, "highest_NQR_line_MHz": 1.32}, "Rh": {"Vzz_1e21_V_per_m2": 0.15, "asymmetry": 0.0}, "Ge": {"Vzz_1e21_V_per_m2": 1.86, "asymmetry": 0.0, "isotope": "73Ge", "quadrupole_coupling_size_MHz": 8.81, "highest_NQR_line_MHz": 1.47}}}, "structure": {"cell": {"a": 4.038, "c": 10.159}, "sites": [["Sc", "2a", 0, 0, 0], ["Rh", "4d", 0, 0.5, 0.25], ["Ge", "4e", 0, 0, 0.3808]], "relaxed_in": "r²SCAN", "starting_structure": "a calculated one from the Open Quantum Materials Database"}, "ground_state": {"method": "r²SCAN", "program": "dft", "energy_above_hull_meV_per_atom": 84, "magnetic_order": "none"}, "notes_on_the_results": {"notes": ["At Rh and Ge, a coarser mesh of k-points may change the gradient by up to a quarter, or by 0.04 × 10²¹ V/m² where it is small."]}, "run_times": {"this_property": ["r²SCAN single point with electric field gradients, 2 runs (5 atoms): 16 s (2,304 k-points) and 23 s (4,800 k-points) on 4 vCPUs (Intel Xeon)."]}}